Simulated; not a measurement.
{"series": "A surface atom desorbs with its end groups (the atom's end groups: Cl₂; the atom's bonds to the solid: 2; the earlier steps: 1 × Cl₂; what leaves with it: Cl₂)", "what_changes": "the surface and its site", "about": "These values are gathered from the members' own records, and the series may have further members that aren't given here. A pair of members is compared in the methods that have both. The methods disagree on it if two put it in opposite orders, each by more than any stated margin, and it's otherwise too close to tell if one is within that margin. Signs are counted likewise. A percentage is null where the mean size is within the margin. Agreement between methods doesn't show that they're right.", "quantities": [{"quantity": "the reaction energy, in eV", "methods_and_checks": ["Plane-wave PAW DFT on slabs in VASP 6.6.1, with no zero-point terms. A learned potential proposed the structures, r²SCAN+rVV10 converged them, and any other method is a single point on those. Against seven measured activation energies of eliminations from silanes, halodisilanes and germanes in the gas, r²SCAN+rVV10 with zero-point terms was off by 0.18 eV on average (8%), and missed our mark on the changes between like reactions (0.28 eV off, or about 100% of their mean size). On those molecules ωB97M-V (7%) and CCSD(T) (5%) met our marks. Taking SiF₂, SiCl₂, GeCl₂ or GeBr₂ out of a whole dimer on a perfect (100) terrace needed about twice the energy that their measured desorption temperatures imply (2.1 eV or 93% more, for an assumed prefactor of 10¹⁴ per second), which missed our mark, so a real face probably loses them by another route. These checks, and any counts of repeated searches, are from calculations in our DFT code, another code. The quickest 26 of 28 steps that were searched afresh in both codes had the same sort of outcome, though in one a search found only a part of the path. Their r²SCAN+rVV10 barriers and other energies differed by a mean 0.018 eV (under 2%), and by at most 0.05 eV but for two reaction energies (0.13 and 0.28 eV), whose searches probably found different products. The other 2 weren't compared. RPBE has no dispersion term, so can put a state that dispersion binds, as it does a large adsorbed molecule, far too high. The methods' agreement is therefore also counted without it."], "members": [{"member": "Si₀.₅Ge₀.₅(100)-(2×1), with one Cl on each dimer atom; site 4; (*Ge)₂SiCl₂", "note": "Its own record lists a doubt. Its layer is crowded, and the value includes that strain or its relief.", "r²SCAN+rVV10": 1.46, "HSE06-D3(BJ)": 1.7, "rev-vdW-DF2": 0.99, "RPBE": -0.63}, {"member": "Si₀.₅Ge₀.₅(100)-(2×1), with one Cl on each dimer atom; site 5; (*Ge)(*Si)GeCl₂", "note": "Its own record lists a doubt. Its layer is crowded, and the value includes that strain or its relief.", "r²SCAN+rVV10": 0.97, "HSE06-D3(BJ)": 1.19, "rev-vdW-DF2": 0.52, "RPBE": -1.04}, {"member": "Si₀.₅Ge₀.₅(100)-(2×1), with one Cl on each dimer atom; site 6; (*Si)₂SiCl₂", "note": "Its own record lists a doubt. Its layer is crowded, and the value includes that strain or its relief.", "r²SCAN+rVV10": 2.03, "HSE06-D3(BJ)": 2.22, "rev-vdW-DF2": 1.64, "RPBE": 0.16}], "agreement": {"margin": 0.03, "all methods but RPBE": {"on_each_member's_sign": {"agree": 3, "disagree": 0}, "on_each_pair's_order": {"agree": 3, "disagree": 0}}, "all methods": {"on_each_member's_sign": {"agree": 1, "disagree": 2}, "on_each_pair's_order": {"agree": 3, "disagree": 0}}, "HSE06-D3(BJ) against r²SCAN+rVV10": {"on_each_member's_sign": {"agree": 3, "disagree": 0}, "on_each_pair's_order": {"agree": 3, "disagree": 0}, "mean_difference": 0.217, "mean_absolute_difference_as_percent_of_the_mean_size": 14.6, "mean_absolute_difference_in_changes_between_members_as_percent_of_their_mean_size": 4.7}, "rev-vdW-DF2 against r²SCAN+rVV10": {"on_each_member's_sign": {"agree": 3, "disagree": 0}, "on_each_pair's_order": {"agree": 3, "disagree": 0}, "mean_difference": -0.437, "mean_absolute_difference_as_percent_of_the_mean_size": 29.4, "mean_absolute_difference_in_changes_between_members_as_percent_of_their_mean_size": 7.5}, "RPBE against r²SCAN+rVV10": {"on_each_member's_sign": {"agree": 1, "disagree": 2}, "on_each_pair's_order": {"agree": 3, "disagree": 0}, "mean_difference": -1.99, "mean_absolute_difference_as_percent_of_the_mean_size": 133.9, "mean_absolute_difference_in_changes_between_members_as_percent_of_their_mean_size": 20.8}}}]}